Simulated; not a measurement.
{"formula": "NaIn2MoF8", "space_group": "C2/m", "property": "orbital make-up of the electronic states", "method": {"name": "r²SCAN+U (U = 2.7 eV on Mo), with Löwdin's projections of the states", "program": "our DFT code", "known_error": "In our tests on eleven compounds of Cr to Ni, VASP's U, which acts on other orbitals than our DFT code's, gave the d states 1 to 9 points more of the valence edge, in one made the lowest empty state another band's, and moved the d states' centre up by up to 0.4 eV and the anion's p down by up to 0.6 in the five where those were compared, while another choice of orbitals often changes a share by 10 to 60% of itself."}, "notes": ["Our DFT code projects the states on free atoms' orbitals, made orthogonal by Löwdin's method, and our own script averages over energy, so counts and shares are approximate.", "A shell's centre is the mean energy of the middle 80% of its filled states, over all its element's atoms, and its marks are the means around their 10% and 90% points. Its count includes its share of the bonds, so a formally empty shell has one too.", "What a shell has below the lowest energy that is counted, as in the 2s bands of N, O and F, is left out, so its count can be short.", "Energies are from the valence-band top, and states are counted down to −12 eV, or −17 for In 5s. A shell may have gaps between its marks, so its centre is a mean and needn't be a level. Weight in a distant band can pull a mark far out, and the centre too.", "The U lowers the filled states of the shell that it acts on and raises the empty ones, so these figures depend on its size.", "The shares of the highest filled and the lowest empty state are means over any states that are degenerate with them. Those within 0.3 eV can differ, since a flatter band nearby can outweigh that state.", "The rest of the states lies in shells that aren't named, such as most elements' outer s, or in no orbital, as between the atoms. Most metals' empty p shells aren't projected on, so their neighbours' counts and shares take in part of that weight.", "These states are calculated without spin–orbit coupling, which would split In 5p.", "The remaining notes are on the crystal's structure and ground state.", "The gap in r²SCAN+U may be too narrow, but a U on Mo or W can also open a gap in a crystal that is really a metal.", "r²SCAN+U can choose the wrong magnetic order, or give one to a crystal that really has none."], "caution": "The crystal's structure or ground state is in some doubt; see the notes after the results.", "values": {"filled_shells": {"In 5s": {"electrons_per_atom": 0.8, "centre_eV": -3.87, "lower_mark_eV": -7.0, "upper_mark_eV": -0.4}, "In 5p": {"electrons_per_atom": 0.8, "centre_eV": -3.45, "lower_mark_eV": -6.0, "upper_mark_eV": -0.4}, "Mo 4d": {"electrons_per_atom": 3.8, "centre_eV": -2.63, "lower_mark_eV": -6.0, "upper_mark_eV": -0.3}, "F 2p": {"electrons_per_atom": 5.6, "centre_eV": -4.31, "lower_mark_eV": -5.9, "upper_mark_eV": -3.0}}, "shares_within_0.3_eV_of_the_valence_band_top_percent": {"Mo 4d": 36, "F 2p": 35, "In 5s": 13, "In 5p": 11, "the rest": 5}, "shares_within_0.3_eV_of_the_conduction_band_bottom_percent": {"In 5s": 55, "F 2p": 13, "Mo 4d": 11, "In 5p": 8, "the rest": 14}, "shares_of_the_highest_filled_state_percent": {"F 2p": 37, "Mo 4d": 35, "In 5p": 15, "In 5s": 9, "the rest": 5}, "shares_of_the_lowest_empty_state_percent": {"In 5s": 56, "F 2p": 13, "In 5p": 10, "the rest": 21}, "other_spins_edge_below_the_valence_band_top_eV": 0.35, "other_spins_edge_above_the_conduction_band_bottom_eV": 0.03, "top_and_bottom_have_opposite_spins": false}, "structure": {"cell": {"a": 8.569, "b": 7.299, "c": 6.028, "beta": 92.34}, "sites": [["Na", "2a", 0, 0, 0], ["In", "4i", 0.4483, 0, 0.2787], ["Mo", "2c", 0, 0, 0.5], ["F", "4i", 0.1936, 0, 0.3106], ["F", "4i", 0.3592, 0, 0.9464], ["F", "8j", 0.0748, 0.1939, 0.7325]], "relaxed_in": "r²SCAN+U (U = 2.7 eV on Mo)", "starting_structure": "a calculated one from the Alexandria database"}, "ground_state": {"method": "r²SCAN+U", "program": "our DFT code", "energy_above_hull_meV_per_atom": 24, "magnetic_order": "ferromagnetic", "kind_of_order_is_decided_in_this_method": false}, "notes_on_the_results": {"notes": ["The remaining notes are on the crystal's structure and ground state.", "The lowest calculated mixture of competing phases rests on the fitted energy of Mo, with which that metal's compounds are usually off by 0.1 eV for each of its atoms, and seldom by over 0.3. Alloys and other metal-rich compounds of Mo are left out in r²SCAN+U, and one of them might lower the mixture.", "The magnetic order is undecided, since the lowest states are too close to rank with confidence.", "The gap depends on the order: in r²SCAN+U and on the same k-points, another state, with opposed spins and no net moment, has a gap that is 0.05 eV wider."]}, "run_times": {"this_property": ["Our DFT code, r²SCAN+U single point with density of states (12 atoms, 100 k-points, 900-point k-mesh for the density of states, spin-polarised): 74 s on 16 vCPUs (Intel Xeon)."]}}